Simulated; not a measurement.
{"material": "amorphous Si₇₉Al₂₁ oxynitride with 32% N", "nominal_atomic_percent": {"Al": 7.97, "N": 19.85, "O": 42.18, "Si": 30.0}, "how_its_cells_were_made": "The learned potential PET-MAD-S 1.6 cooled 6 melts of about 100 atoms (starting temperature 4000 to 4300 K) at 87 to 95 K/ps, with its pressure corrected to DFT's, to 45% of their starting temperature, and then to 300 K in a few ps. VASP, in r²SCAN+rVV10 without spin, then relaxed each glass's atoms and volume at 0 K. Springs kept the hot anions from pairing. So fast a quench leaves more disorder than a real glass has, and the composition may really crystallise or unmix.", "cell": "Number 4 of 6. One cell's values scatter about the glass's.", "atoms_in_the_cell": {"Al": 8, "N": 20, "O": 44, "Si": 31}, "structure": {"method": "A learned potential's quench, last relaxed in r²SCAN+rVV10 by our DFT code.", "cubic_cell_side_angstrom": 10.733, "positions_angstrom": {"Al": [[7.86, 10.72, 4.04], [1.06, 0.44, 6.97], [9.75, 6.43, 7.9], [1.22, 10.01, 1.24], [9.11, 0.52, 1.69], [8.84, 1.94, 8.94], [7.45, 2.58, 4.2], [10.04, 6.98, 3.65]], "N": [[7.42, 9.48, 6.76], [7.49, 1.2, 2.53], [5.31, 1.01, 6.85], [7.29, 9.0, 4.12], [2.04, 2.52, 0.72], [8.44, 6.92, 2.65], [0.67, 6.87, 8.7], [0.07, 9.26, 10.62], [3.88, 3.25, 6.46], [3.28, 7.69, 2.45], [3.45, 1.74, 8.96], [9.12, 0.73, 10.39], [10.22, 10.33, 7.91], [6.26, 5.13, 10.11], [6.31, 3.62, 5.24], [2.7, 4.63, 8.03], [9.85, 7.06, 0.25], [7.61, 1.14, 5.38], [8.23, 9.18, 9.39], [6.13, 3.23, 0.96]], "O": [[6.03, 7.57, 8.71], [9.57, 10.62, 3.42], [2.62, 10.65, 0.44], [4.8, 9.96, 8.84], [5.18, 8.37, 5.8], [4.72, 1.14, 1.85], [7.51, 0.81, 8.35], [10.42, 5.43, 4.23], [8.07, 3.24, 9.6], [1.43, 2.17, 7.2], [10.45, 3.2, 5.35], [7.51, 7.21, 0.22], [2.12, 5.1, 1.75], [0.62, 7.17, 2.54], [0.95, 0.96, 9.56], [2.38, 1.46, 3.15], [4.76, 1.75, 4.31], [2.68, 8.35, 5.14], [2.73, 10.54, 7.25], [9.62, 2.41, 7.57], [5.63, 5.16, 7.25], [0.68, 0.04, 5.32], [8.3, 6.09, 8.75], [10.67, 4.86, 7.55], [3.59, 7.86, 7.86], [8.39, 9.35, 1.43], [4.93, 5.87, 1.55], [3.64, 6.12, 5.93], [7.07, 6.61, 5.62], [1.39, 9.57, 3.05], [4.39, 7.95, 10.6], [10.26, 8.41, 4.59], [0.26, 0.78, 1.64], [8.42, 4.63, 6.52], [3.9, 10.1, 3.58], [8.52, 4.7, 0.93], [3.7, 4.34, 10.58], [9.37, 7.84, 7.05], [1.07, 4.57, 10.05], [6.48, 0.52, 0.09], [0.38, 3.18, 2.81], [8.65, 3.59, 3.52], [1.91, 7.26, 0.31], [5.94, 8.28, 1.98]], "Si": [[4.03, 4.89, 6.91], [7.36, 3.99, 0.02], [7.61, 10.72, 9.82], [6.96, 6.51, 9.48], [1.26, 2.04, 2.14], [4.06, 0.41, 7.94], [7.44, 8.28, 2.62], [5.12, 4.62, 0.51], [2.88, 8.87, 3.62], [8.88, 9.22, 7.67], [9.77, 3.71, 6.7], [0.55, 7.54, 10.23], [3.92, 0.94, 3.23], [2.76, 2.86, 7.71], [6.8, 8.27, 5.6], [10.15, 3.9, 3.93], [2.41, 1.28, 10.28], [6.92, 0.41, 6.73], [1.96, 6.72, 1.86], [10.48, 10.62, 9.56], [6.85, 5.01, 6.11], [2.2, 4.17, 0.42], [4.67, 7.48, 1.42], [3.76, 7.72, 6.22], [6.22, 1.54, 1.4], [1.26, 5.29, 8.59], [8.65, 6.27, 1.12], [4.65, 8.35, 9.03], [8.95, 8.5, 0.06], [5.14, 2.42, 5.75], [0.07, 9.84, 4.22]]}}, "density": {"method": "The volume that VASP's r²SCAN+rVV10 gave after the learned potential's quench.", "known_error": "It was 4% from the measured density (root mean square) in 45 oxide glasses and dense films.", "g_per_cm3": 2.78}, "thermal_conductivity": {"method": "Calculated by the harmonic theory of Allen and Feldman, in r²SCAN+rVV10 without spin, by our plane-wave PAW DFT code. That relaxed the cell's atoms again at its volume, to 0.003 eV/Å, and found its force constants by perturbation theory, at 500 eV and Γ. They were interpolated to 4×4×4 wavevectors, with the long-ranged forces of the Born charges. A mode's diffusivity sums its couplings to the others by the heat flux, and we gave that sum's delta function a Gaussian's standard deviation of 1.6 meV, which is four spacings of the lower half of the modes. The modes have Bose–Einstein statistics, and the structure is frozen at every temperature. Anharmonicity, the long free paths of sound waves, any electrons' heat and a film's interfaces are left out.", "known_error": "It usually reads low, and it failed its check on films. For about 55 bulk oxide glasses at room temperature, it gave a median 0.8 of the measured value, and 0.65 to 1.1 for eight in ten. About a quarter of those were measured as diffusivities, which we multiplied by our own heat capacities. For 19 oxide and nitride films the median was 0.8 too, but that range was 0.5 to 1.6, and it predicted the changes between one laboratory's films no better than assuming none. In–Zn and In–Ga–Zn oxides read 0.45 to 0.75, and no oxide of Hf or Zr could be checked. Other temperatures are nearly unchecked, and the cold values can be much lower still, as Si₃N₄'s was at 100 K.", "at_300_k_w_per_m_k": 1.13, "along_x_y_and_z_at_300_k_w_per_m_k": [1.13, 1.19, 1.08], "by_temperature_w_per_m_k": {"100 K": 0.473, "150 K": 0.719, "200 K": 0.9, "250 K": 1.03, "300 K": 1.13, "400 K": 1.27, "500 K": 1.36, "600 K": 1.41}}, "dielectric_response": {"method": "Perturbation theory in r²SCAN+rVV10 by our DFT code, on a shifted 2×2×2 mesh, with the ions' part from the harmonic modes at Γ. One soft mode can dominate that part in a cell.", "known_error": "These weren't themselves checked against measurements. In 356 oxide cells both constants were a median 2% above those of a method in VASP, whose static constant erred by about 25% against measured oxides. That one was 1.6 to 1.8 times too high for five of nine films with much La or Zr, and only 0.4 to 0.6 of the four highest measured constants, those of Nb₂O₅, SrTa₂O₆, LaLuO₃ and a bismuth borate.", "electronic_dielectric_constant": 2.91, "static_dielectric_constant": 6.4, "mean_born_charges_e": {"Al": 2.75, "N": -2.13, "O": -1.81, "Si": 3.24}}, "run_times": ["r²SCAN+rVV10 relaxation, perturbation theory with a field and Allen–Feldman sums in our DFT code (103 atoms): 405 s on 16 vCPUs (AMD EPYC)."]}